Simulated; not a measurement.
{"formula": "Sr4CaMn2O6S2", "space_group": "P-4m2", "property": "relaxed structure and formation energy", "method": {"name": "r²SCAN", "program": "dft", "known_error": "On oxides and halides in our tests, it missed measured formation enthalpies by 0.07 eV per atom and volumes by 1% on average. Its competing phases and elements may have used any of our builds. Put on one zero, their energies agreed within 0.13 meV per atom in nine of ten, but about one magnetic run in fifty ended in another state."}, "notes": ["A learned potential took the relaxation's first steps, and DFT finished it. No distortion of lower symmetry was looked for, except any that an order of spins or orbitals brings, so the crystal may be unstable against one.", "The hull is built from a list of measured and predicted phases of these elements, in the same method. Most of those were relaxed by a learned potential and then loosely by DFT, which in a few left the potential's cell as it was.", "In our tests the cohesive energies of 22 transition metals missed by 0.4 eV per atom on average, and a compound carries its elements' errors in proportion.", "The states at the Fermi level are averaged over about 0.1 eV.", "A label such as Sr1 counts that element's sites, in the structure's order.", "Our list of phases has no other structure of this formula, so none was compared.", "The relaxed crystal is itself among the listed phases, one from the Materials Project.", "Without a U, r²SCAN can turn an insulating oxide or halide with moments into a metal.", "r²SCAN can give a metal moments that are too large, or that the real one lacks, and can choose the wrong order."], "caution": "Some of these results are doubtful; see the notes after them.", "values": {"formation_energy_eV_per_atom": -2.576, "energy_above_hull_meV_per_atom": 93, "cohesive_energy_eV_per_atom": 5.15, "band_gap_eV": 0.0, "states_at_fermi_level_per_eV_per_atom": 0.12, "unenhanced_sommerfeld_coefficient_mJ_per_K2_per_mol_of_atoms": 0.29, "density_g_per_cm3": 4.36, "volume_Å3_per_atom": 16.78, "magnetic_order": "ferromagnetic", "kind_of_order_is_decided_in_this_method": false, "net_moment_μB_per_formula_unit": 8.0, "dimensions_of_bonding": 3, "is_polar": false, "nearest_neighbours_Å": {"Mn–O": 1.95, "Sr–O": 2.45, "Ca–S": 2.7}, "neighbours": {"Sr1": "4 O at 2.54 Å and 4 S at 3.14 Å", "Sr2": "9 O (1 at 2.45, 4 at 2.74 and 4 at 2.78 Å)", "Ca": "4 S at 2.70 Å [CaS₄ tetrahedron, angles 91 to 119°]", "Mn": "5 O (4 at 1.95 and 1 at 1.97 Å) [MnO₅ square pyramid]", "O1 and O2": "2 Mn at 1.95 Å (164° apart) and 4 Sr at 2.54 to 2.78 Å", "O3": "1 Mn at 1.97 Å and 5 Sr (1 at 2.45 and 4 at 2.74 Å)", "S": "2 Ca at 2.70 Å (91° apart) and 4 Sr at 3.14 Å"}, "shortest_distances_of_other_pairs_Å": {"Sr–Mn": 3.23, "Sr–Sr": 3.65, "Ca–Ca": 3.86, "Mn–Mn": 3.86, "Sr–Ca": 3.95}, "lowest_mixture_of_other_formulas": [{"formula": "Sr2Mn2O5", "space_group": "Pbam", "share_of_atoms": 0.6, "formation_energy_eV_per_atom": -2.637, "structure_is_from": "the Materials Project"}, {"formula": "SrS", "space_group": "Fm-3m", "share_of_atoms": 0.267, "formation_energy_eV_per_atom": -2.464, "structure_is_from": "the Materials Project"}, {"formula": "CaO", "space_group": "Fm-3m", "share_of_atoms": 0.133, "formation_energy_eV_per_atom": -3.219, "structure_is_from": "the Materials Project"}], "energy_above_that_mixture_meV_per_atom": 93}, "structure": {"cell": {"a": 3.86, "c": 16.893}, "sites": [["Sr", "2g", 0, 0.5, 0.2041], ["Sr", "2g", 0, 0.5, 0.4199], ["Ca", "1a", 0, 0, 0], ["Mn", "2g", 0, 0.5, 0.6821], ["O", "2e", 0, 0, 0.3015], ["O", "2f", 0.5, 0.5, 0.3017], ["O", "2g", 0, 0.5, 0.5652], ["S", "2g", 0, 0.5, 0.8882]], "relaxed_in": "r²SCAN", "before_relaxation": {"source": "a calculated one from the Materials Project", "space_group": "P-4m2", "cell": {"a": 3.911, "c": 17.049}, "sites": [["Sr", "2g", 0, 0.5, 0.2025], ["Sr", "2g", 0, 0.5, 0.421], ["Ca", "1a", 0, 0, 0], ["Mn", "2g", 0, 0.5, 0.6834], ["O", "2e", 0, 0, 0.299], ["O", "2f", 0.5, 0.5, 0.2992], ["O", "2g", 0, 0.5, 0.5644], ["S", "2g", 0, 0.5, 0.8891]]}}, "notes_on_the_results": {"notes": ["Through its 4 O and 4 S, Sr1 shares faces with 5 Sr, edges with 2 Ca and 4 Mn, and corners with 8 Sr and 4 Ca. Through its 9 O, Sr2 shares faces with 5 Sr and 4 Mn, edges with 4 Sr, and corners with 8 Sr and 1 Mn. Through its 4 S, Ca shares edges with 4 Sr, and corners with 8 Sr and 4 Ca (Ca–S–Ca 91°). Through its 5 O, Mn shares faces with 4 Sr, edges with 4 Sr, and corners with 1 Sr and 4 Mn (Mn–O–Mn 164°).", "The formation energy is relative to fcc Sr (ferromagnetic in r²SCAN, unlike the real metal; the moments lower that metal by about 8 meV per Sr atom), fcc Ca, antiferromagnetic δ-Mn (lower in r²SCAN than its usual form), O₂ molecules and orthorhombic S₈.", "The magnetic order is undecided, since the lowest states are too close to rank with confidence.", "Its Fermi level lies about 0.8 eV above a gap of about 0.4 eV, with 2 electrons between them for every 15 atoms."]}, "run_times": {"relaxation_and_ground_state": ["The learned potential PET-OMat, first guess at the structure, which DFT may not use (15 atoms): 8 s on 4 vCPUs (Intel Xeon).", "r²SCAN single point, 3 runs (15 atoms, spin-polarised): from 19 s (36 k-points) to 27 s (196 k-points, light settings) on 4 vCPUs (AMD EPYC), summing to 70 s.", "r²SCAN single point, 13 runs (spin-polarised): from 16 s (15 atoms, 288 k-points, light settings) to 80 s (60 atoms, 72 k-points, light settings) on 16 vCPUs (AMD EPYC), summing to 7.0 min.", "r²SCAN relaxation, 2 runs (spin-polarised, 6 steps): 25 s (15 atoms, 196 k-points) and 44 s (30 atoms, 36 k-points) on 16 vCPUs (AMD EPYC).", "r²SCAN single point with band energies, 2 runs (15 atoms, 392 k-points, spin-polarised): 18 s (bands at 7 k-points) and 40 s (bands at 111 k-points) on 16 vCPUs (AMD EPYC).", "Together these used 2.5 vCPU-hours."]}}